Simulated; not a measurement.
{"formula": "Np2ClF6", "space_group": "Immm", "property": "magnetic ordering temperature, exchange couplings and magnons", "method": {"name": "r²SCAN linear response, with a classical Monte Carlo", "program": "The DFT code and UppASD 6.0.2", "known_error": "Our tests had too few crystals with such spins to give its error, but a weak ferromagnet's temperature can be over ten times too high."}, "notes": ["These values belong to the calculated collinear order, which may well not be the real one, and another order would have others.", "The spins are turned slightly, with all the electrons free to relax, and the energy is mapped on E = −Σ J e·e over pairs of unit vectors, so a positive J favours parallel spins.", "The response is on a k-mesh of 756 points, with 102 empty bands and a smearing of 0.1 eV.", "The response leaves out the U with which the crystal was relaxed.", "The Curie–Weiss temperature is much rougher than an ordering temperature, and can have the wrong sign where couplings compete.", "The remaining notes are on the crystal's structure and ground state.", "The ground state's moments on neptunium are the spins alone, without the orbital moments that spin–orbit coupling brings. The real moments on neptunium, and their order, may be quite different, or they may vanish.", "An order of f orbitals can distort a crystal far more here than it really does.", "r²SCAN+U can choose the wrong magnetic order, or give one to a crystal that really has none."], "caution": "Some of these results are doubtful; see the notes after them.", "values": {"curie_temperature_K": null}, "structure": {"cell": {"a": 4.139, "b": 7.242, "c": 9.356}, "sites": [["Np", "4i", 0, 0, 0.2924], ["Cl", "2a", 0, 0, 0], ["F", "4h", 0, 0.1689, 0.5], ["F", "8l", 0, 0.3323, 0.2144]], "relaxed_in": "r²SCAN+U (U = 1 eV on Np)", "starting_structure": "a calculated one from the Alexandria database"}, "ground_state": {"method": "r²SCAN+U", "program": "dft", "energy_above_hull_meV_per_atom": 48, "magnetic_order": "ferromagnetic", "kind_of_order_is_decided_in_this_method": false}, "notes_on_the_results": {"notes": ["Because of the f moments of Np, none of the figures below is given as a value.", "An oxide or a halide without a gap is often a false metal, whose couplings can be far from the real crystal's.", "In this calculation it is a metal. Its spins are Np 3.50 μB, with what they induce around them. Spin–orbit coupling is left out, and the functional describes the f moments of Np badly, so what follows may be far from the truth.", "The chief couplings in meV, each with the first atom's number of such neighbours: Np–Np +8.3 (1 at 3.88 Å), +0.8 (2 at 4.14 Å), +1.3 (2 at 4.25 Å), +0.9 (2 at 4.25 Å), +6.0 (1 at 5.47 Å).", "All of one atom's couplings add up to: Np +20.4 meV. The model fades them out between 7 and 14 Å, and each sum is of the faded ones, though the chief couplings are given whole.", "In the model this order is stable against every small turn, so no spiral, canting or other order lies lower.", "In a classical Monte Carlo (UppASD) it orders at 49 K, against 79 K in mean field. The Curie–Weiss temperature is +79 K.", "Magnons, by UppASD's linear spin-wave theory without anisotropy: their band is 21 meV wide, and the stiffness D of ħω = Dq² is 27 meV Å², the geometric mean of three principal values that run from 13 to 91. That is an exchange stiffness A of 0.54 pJ/m. The higher magnons would be broadened by the electrons' spin flips.", "The remaining notes are on the crystal's structure and ground state.", "The magnetic order is undecided, since the lowest states are too close to rank with confidence.", "An order of the f orbitals strains the crystal by up to 2.1% and shifts atoms by up to 0.04 Å, which is averaged out in the structure that is given.", "The crystal comes out as a metal with its U, which suits insulators: a U favours moments, and an order of charges or orbitals that would open a gap can be missed."]}, "run_times": {"this_property": ["r²SCAN single point (9 atoms, 120 k-points, spin-polarised, light settings): 44 s on 4 vCPUs (Intel Xeon).", "r²SCAN single point with exchange couplings (9 atoms, 756 k-points, spin-polarised): 28 min on 16 vCPUs (Intel Xeon).", "UppASD, classical Heisenberg Monte Carlo temperature scan with the model's ground state and spin waves (2 spins and 155 couplings per cell, supercells of some thousands of spins): 19 s on 16 vCPUs (AMD EPYC).", "Together these used 7.7 vCPU-hours."]}}